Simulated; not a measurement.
{"what": "The passage of one HF molecule from the gas through hexagonal bilayer SiO₂ with no defect.", "series": ["Gases through hexagonal bilayer SiO₂ with no defect (the gas changes)", "HF through openings in hexagonal bilayer SiO₂ (the opening changes)", "HF through sheets with no defect (the sheet changes)"], "method": "Plane-wave PAW DFT in VASP 6.6.1, with Gaussian smearing of 0.01 eV, and a correction of the energy for the cell's dipole. Structures, and every value that names no other method, are from r²SCAN+rVV10 on Γ alone, at its own lattice constant. Structures, paths and vibrations are on quicker settings (450 eV, coarser grids and softer datasets), and the values under energies are single points at 500 eV. At each minimum and top the next lower total moment was tried too. So was the next higher, if the free guest and the empty sheet have that much, if moments were opposed, or if the gap for turning a spin was under 1.2 eV. Where a low-lying state had two or more unpaired electrons on separate atoms, one start with those opposed was tried as well. The values of HSE06+D3(BJ), rev-vdW-DF2, RPBE+D3(0) are single points at those structures, from r²SCAN+rVV10's lowest spin state and any of another total within 0.4 eV, and not their own minima or saddles. D3 is added by the library dftd3, with no three-body term. The periodic cell is neutral, with one guest, and the sheet free-standing, with no substrate or field. Spin is collinear, with no spin–orbit coupling. Energies are static, with no zero-point or thermal terms, except where they say so.", "search": "The learned potential PET-MAD-S 1.6 proposed the structures. It relaxed the gas from 36 random places and turns within the sheet, each at a fixed height and within 2.8 Å of the cell's middle, and from ten above it. From 4 of the lowest of those in which the gas and the sheet stayed whole, it pulled the gas out to both sides, which gave 4 whole ways through. r²SCAN+rVV10 followed the lowest from end to end, by our own optimiser: each image was relaxed across the path, with a spring to its proposed place, and the saddles of any highest humps were then converged with no spring. A saddle's order was tested only in the gas's own vibrations. Minima were relaxed in r²SCAN+rVV10 with every atom free and the cell fixed. No way was tried on which the gas comes out in pieces or changes atoms with the sheet, and reactions weren't searched for, so a lower route or minimum may exist.", "lab_check": "This kind missed four of its five marks against measurements, in r²SCAN+rVV10, one of them only for want of two rates. The barriers out of bilayer silica's cage for Ar, Kr and Xe are 1% under, 11% over and 22% over those that we infer from release temperatures on Ru (Zhong et al., Adv. Funct. Mater. 29, 1806583), so their rise from Ar to Xe is 57% too steep. Ten wells on graphene are 19% deeper in all than values scaled from graphite's, and neon's twice as deep. Three wells' heights are within 4%. Of twelve measured limits on rates through perfect sheets, ten are met, and for two we have no rate. We found no measured barrier for a known vacancy, boundary or hole, so those are unchecked.", "known_errors": "The search can miss a lower path or minimum. Eight random cases were searched again, harder and from another seed: seven gave the same within 2 meV, and one a top 16% higher. In cells 1.8 times as large, three cases on graphene and h-BN had tops and wells within 7%. The other functionals are at the main one's lattice constant, so part of their spread is strain. In graphene and h-BN, RPBE gains about 0.8 eV for each Å by which the sheet's bonds lengthen in all, which can be most of a low barrier, and rev-vdW-DF2 a third of that. On the chalcogenides that turns the relaxations' noise into up to 0.01 eV, or all of helium's well. ", "definitions": "Energies count from the free, relaxed gas and the empty sheet, unless they say otherwise. The path runs from above the sheet to below it. A height is that of the gas's centre of mass over the sheet's middle plane, as that lies about the opening. A well is a minimum in which the gas is whole, and none of its atoms lies within 1.2 times their covalent radii's sum of one of the sheet's. A minimum that fails that test counts as bonded, but for a noble gas's. The energy that is simply called the well's is that of the lowest before the path's first hump, or where the faces are alike, of any deeper one after its last, whose mirror image would come first. One within the opening is any between the first and last humps, and can lie outside the sheet. The contacts are the shortest, and the tightest for the atoms' covalent radii, and needn't be whole shells. An element's widening is the mean move, away from the gas and within the sheet's plane, of its atom that is nearest to the gas and any up to 0.3 Å further. A tilt is the angle of the line from its F to its H from the upward normal.", "empty_sheet": {"cell": "Si28O56", "lattice_constant_A": 5.261, "faces_are_alike": true, "widest_straight_channel_radius_to_the_nuclei_A": 2.61, "cell_moment_muB": 0, "gap_between_the_cells_levels_at_Γ_eV": {"r²SCAN+rVV10": 6.09, "HSE06+D3(BJ)": 7.34}}, "free_gas": {"bonds_A": ["F–H 0.928"], "moment_muB": 0}, "outcome": "In r²SCAN+rVV10 the top lies under the free gas, so it's a barrier only to a molecule that has settled in a well.", "energies": {"top_over_the_free_gas_eV": {"r²SCAN+rVV10": -0.078, "HSE06+D3(BJ)": 0.098, "rev-vdW-DF2": 0.051, "RPBE+D3(0)": 0.192}, "well_over_the_free_gas_eV": {"r²SCAN+rVV10": -0.227, "HSE06+D3(BJ)": -0.151, "rev-vdW-DF2": -0.195, "RPBE+D3(0)": -0.173}, "well_within_the_opening_over_the_free_gas_eV": {"r²SCAN+rVV10": -0.43, "HSE06+D3(BJ)": -0.23, "rev-vdW-DF2": -0.3, "RPBE+D3(0)": -0.2}, "top_over_the_well_eV": {"r²SCAN+rVV10": 0.149, "HSE06+D3(BJ)": 0.248, "rev-vdW-DF2": 0.246, "RPBE+D3(0)": 0.365}, "top_over_the_well_within_the_opening_eV": {"r²SCAN+rVV10": 0.35, "HSE06+D3(BJ)": 0.32, "rev-vdW-DF2": 0.35, "RPBE+D3(0)": 0.39}}, "agreement": {"top_over_the_free_gas": "The 4 functionals span 0.27 eV (346% of r²SCAN+rVV10's value), and differ in sign.", "well_over_the_free_gas": "The 4 functionals span 0.076 eV (33% of r²SCAN+rVV10's value), and agree on the sign."}, "the_gas's_vibrations_per_cm": {"about": "Harmonic, with the sheet held still, and negative where imaginary. Those under about 100 are within the noise.", "free": [4121], "at_the_top": [192, 254, 575, 632, 3733], "along_the_path": -89}, "what_zero_point_energy_would_add_to_the_top_eV": 0.078, "well_before_the_top": {"height_A": 3.77, "tilt_degrees": 117, "own_bonds_A": ["F–H 0.939"], "closest_contacts_A": ["H to O 1.86"], "bader_charge_e": -0.03, "largest_move_of_a_sheet_atom_A": 0.17, "cell_moment_muB": 0, "gap_between_the_cells_levels_at_Γ_eV": {"r²SCAN+rVV10": 6.1, "HSE06+D3(BJ)": 7.35}}, "well_within_the_opening": {"height_A": 0.0, "tilt_degrees": 90, "own_bonds_A": ["F–H 0.949"], "closest_contacts_A": ["H to O 1.84", "H to Si 2.57", "H to Si 2.58"], "bader_charge_e": -0.05, "widening_A": {"O": -0.18, "Si": -0.02}, "largest_move_of_a_sheet_atom_A": 0.18, "cell_moment_muB": 0, "gap_between_the_cells_levels_at_Γ_eV": {"r²SCAN+rVV10": 6.12, "HSE06+D3(BJ)": 7.36}}, "top_of_the_path": {"height_A": 2.31, "tilt_degrees": 74, "own_bonds_A": ["F–H 0.944"], "closest_contacts_A": ["H to O 1.73", "H to Si 2.55", "H to Si 2.55"], "bader_charge_e": -0.04, "widening_A": {"O": -0.13, "Si": 0.01}, "largest_move_of_a_sheet_atom_A": 0.13, "cell_moment_muB": 0, "gap_between_the_cells_levels_at_Γ_eV": {"r²SCAN+rVV10": 6.12, "HSE06+D3(BJ)": 7.37}, "energy_of_deforming_the_sheet_alone_eV": 0.11}, "path": {"about": "In r²SCAN+rVV10 on the quicker settings, with the smearing's entropy. Here energies count from the first image, in which the gas is already near the sheet, at about -0.04 eV from the free gas. The images include the saddles that were climbed. The others are only roughly relaxed, on springs, and can lie a few per cent over those. Of two humps that mirror each other only one was climbed. ", "images_height_A": [5.68, 5.14, 4.59, 4.03, 3.56, 2.99, 2.31, 1.81, 1.23, 0.66, 0.35, 0.0, -0.37, -0.65, -1.22, -1.79, -2.38, -2.97, -3.55, -4.03, -4.59, -5.14, -5.68], "images_eV": [0.0, -0.05, -0.13, -0.19, -0.19, -0.13, -0.06, -0.13, -0.33, -0.38, -0.29, -0.4, -0.3, -0.38, -0.33, -0.13, -0.06, -0.13, -0.19, -0.19, -0.13, -0.04, 0.0], "images_tilt_degrees": [134, 136, 137, 127, 112, 92, 74, 57, 31, 30, 74, 90, 102, 151, 145, 124, 105, 88, 70, 53, 47, 49, 50], "saddles": [{"height_A": 2.31, "eV": -0.06}]}, "structures": {"about": "Cartesian positions in Å, from r²SCAN+rVV10, of the guest and then of 24 of the sheet's atoms about its way.", "cell": [[13.154, 4.557, 0.0], [-10.523, 9.113, 0.0], [0.0, 0.0, 18.0]], "empty": ["Si 0.00 3.04 1.61", "O 0.00 3.04 0.00", "Si 0.00 3.04 -1.61", "Si 2.63 1.52 1.61", "O 2.63 1.52 0.00", "Si 2.63 1.52 -1.61", "O 1.33 2.30 2.15", "O 1.30 2.26 -2.15", "O 2.61 0.00 2.15", "O 2.65 0.00 -2.15", "O -1.30 2.26 2.15", "O -1.33 2.30 -2.15", "Si -2.63 -1.52 1.61", "O -2.63 -1.52 0.00", "Si -2.63 -1.52 -1.61", "O -1.30 -2.26 2.15", "O -1.33 -2.30 -2.15", "Si -2.63 1.52 1.61", "O -2.63 1.52 0.00", "Si -2.63 1.52 -1.61", "O -2.65 0.00 2.15", "O -2.61 0.00 -2.15", "O 1.33 -2.30 2.15", "O 1.30 -2.26 -2.15"], "well_before_the_top": ["F 0.11 -0.19 3.79", "H 0.53 -0.91 3.36", "Si 0.00 3.04 1.62", "O 0.00 3.04 0.01", "Si 0.00 3.04 -1.60", "Si 2.64 1.53 1.62", "O 2.64 1.52 0.00", "Si 2.63 1.52 -1.61", "O 1.29 2.23 2.14", "O 1.30 2.24 -2.14", "O 2.72 0.00 2.14", "O 2.67 0.00 -2.14", "O -1.35 2.35 2.15", "O -1.33 2.31 -2.14", "Si -2.63 -1.52 1.62", "O -2.63 -1.53 0.00", "Si -2.63 -1.52 -1.61", "O -1.36 -2.36 2.14", "O -1.34 -2.32 -2.14", "Si -2.62 1.52 1.62", "O -2.63 1.52 0.01", "Si -2.63 1.52 -1.60", "O -2.57 0.00 2.14", "O -2.59 0.00 -2.14", "O 1.24 -2.15 2.17", "O 1.29 -2.24 -2.17"], "well_within_the_opening": ["F 0.00 -0.07 0.00", "H 0.00 -1.02 0.00", "Si 0.00 3.03 1.61", "O 0.00 3.05 0.00", "Si 0.00 3.03 -1.61", "Si 2.63 1.52 1.61", "O 2.66 1.53 0.00", "Si 2.63 1.52 -1.61", "O 1.32 2.29 2.15", "O 1.31 2.26 -2.15", "O 2.63 0.00 2.14", "O 2.66 0.00 -2.14", "O -1.31 2.26 2.15", "O -1.32 2.29 -2.15", "Si -2.64 -1.52 1.61", "O -2.64 -1.55 0.00", "Si -2.64 -1.52 -1.61", "O -1.32 -2.26 2.16", "O -1.33 -2.28 -2.16", "Si -2.63 1.52 1.61", "O -2.66 1.53 0.00", "Si -2.63 1.52 -1.61", "O -2.66 0.00 2.14", "O -2.63 0.00 -2.14", "O 1.33 -2.29 2.16", "O 1.32 -2.26 -2.16"], "top_of_the_path": ["F -0.03 0.07 2.30", "H 0.42 -0.72 2.56", "Si 0.00 3.05 1.63", "O 0.01 3.04 0.01", "Si 0.00 3.04 -1.60", "Si 2.64 1.54 1.62", "O 2.63 1.51 0.01", "Si 2.63 1.52 -1.61", "O 1.35 2.34 2.16", "O 1.30 2.25 -2.14", "O 2.70 0.01 2.14", "O 2.67 0.00 -2.15", "O -1.35 2.34 2.15", "O -1.33 2.31 -2.14", "Si -2.64 -1.52 1.62", "O -2.62 -1.52 0.01", "Si -2.63 -1.52 -1.61", "O -1.34 -2.34 2.14", "O -1.33 -2.31 -2.15", "Si -2.63 1.52 1.63", "O -2.62 1.51 0.01", "Si -2.62 1.52 -1.60", "O -2.68 -0.01 2.16", "O -2.59 0.00 -2.14", "O 1.26 -2.18 2.16", "O 1.30 -2.25 -2.17"]}, "run_times": ["r²SCAN+rVV10 relaxations of the perfect sheet's unit in VASP, at eight lattice constants (12 atoms): 2,775 s on 8 vCPUs (AMD EPYC).", "r²SCAN+rVV10 relaxation in VASP, with any trials of other spin states, 5 runs (84 to 86 atoms): 229 to 751 s each on 16 vCPUs (AMD EPYC, Intel Xeon).", "r²SCAN+rVV10 relaxation in VASP, with any trials of other spin states (2 atoms): 159 s on 8 vCPUs (Intel Xeon).", "a search for resting places and paths, by the learned potential PET-MAD-S 1.6 (86 atoms): 1,791 s on 8 vCPUs (AMD EPYC).", "r²SCAN+rVV10 relaxation of one image across its path, in VASP, 23 runs (86 atoms): 223 to 1,054 s each on 16 vCPUs (AMD EPYC, Intel Xeon).", "r²SCAN+rVV10 search for a saddle in VASP, with the guest's vibrations and any trials of other spin states there (86 atoms): 996 s on 16 vCPUs (Intel Xeon).", "single points in VASP, with any trials of other spin states, by r²SCAN+rVV10, rev-vdW-DF2, RPBE+D3(0), 4 runs (84 to 86 atoms): 644 to 848 s each on 16 vCPUs (AMD EPYC).", "single points in VASP, with any trials of other spin states, by r²SCAN+rVV10, HSE06+D3(BJ), 4 runs (84 to 86 atoms): 429 to 588 s each on 32 vCPUs (AMD EPYC, Intel Xeon).", "single points in VASP, with any trials of other spin states, by r²SCAN+rVV10 (84 atoms): 337 s on 16 vCPUs (AMD EPYC).", "the guest's vibrations by finite differences, in r²SCAN+rVV10, in VASP (2 atoms): 469 s on 8 vCPUs (AMD EPYC).", "single points in VASP, with any trials of other spin states, by r²SCAN+rVV10, rev-vdW-DF2, RPBE+D3(0) (2 atoms): 234 s on 8 vCPUs (Intel Xeon).", "single points in VASP, with any trials of other spin states, by r²SCAN+rVV10, HSE06+D3(BJ) (2 atoms): 205 s on 8 vCPUs (AMD EPYC).", "single points in VASP, with any trials of other spin states, by r²SCAN+rVV10 (2 atoms): 62 s on 8 vCPUs (AMD EPYC)."]}